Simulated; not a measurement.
{"formula": "SrNi2Ga2", "space_group": "I4/mmm", "property": "electric field gradients and quadrupole couplings", "method": {"name": "r²SCAN", "program": "our DFT code", "known_error": "In our tests on 74 crystals, 83 quadrupole couplings of various elements lay typically 10% from the measured ones, and within 25% four times in five, though small ones can be far off."}, "notes": ["The gradients are for atoms at rest. Vzz is the tensor's principal value of largest size. A coupling is the size of eQVzz/h, for the isotope's tabulated quadrupole moment Q (Stone, IAEA, INDC(NDS)-0833, 2021).", "The gradient at Ni is less sure than the known error says. In our repeats of gradients over 0.3 × 10²¹ V/m² that passed our other checks, our DFT code's and VASP's sizes differed by over a quarter at 17 of 48 sites of Ni and 12 of 44 of Ir, against 4% of all others."], "caution": "Some of these results are doubtful; see the notes after them.", "structure": {"cell": {"a": 4.151, "c": 10.547}, "sites": [["Sr", "2a", 0, 0, 0], ["Ni", "4d", 0, 0.5, 0.25], ["Ga", "4e", 0, 0, 0.357]], "relaxed_in": "r²SCAN", "starting_structure": "a calculated one from the Open Quantum Materials Database"}, "values": {"sites": {"Sr": {"Vzz_1e21_V_per_m2": -4.96, "asymmetry": 0.0, "isotope": "87Sr", "quadrupole_coupling_size_MHz": 36.6, "highest_NQR_line_MHz": 6.1}, "Ni": {"Vzz_1e21_V_per_m2": -0.93, "asymmetry": 0.0, "isotope": "61Ni", "quadrupole_coupling_size_MHz": 3.63, "highest_NQR_line_MHz": 1.81}, "Ga": {"Vzz_1e21_V_per_m2": 5.0, "asymmetry": 0.0, "Vzz_axis": "along c", "isotope": "69Ga", "quadrupole_coupling_size_MHz": 20.7, "highest_NQR_line_MHz": 10.3}}}, "ground_state": {"method": "r²SCAN", "program": "our DFT code", "energy_above_hull_meV_per_atom": 49, "magnetic_order": "none"}, "notes_on_the_results": {"notes": ["By Löwdin's projections, Ga's p orbital along the axis of Vzz holds 0.76 electrons, and the two across it 0.82 each on average. These counts move charge from anions to cations, so they compare only between sites with like neighbours, and to about 0.03 electron. In our tests an imbalance of under 0.2 electron followed the gradient poorly.", "At Sr and Ni, a coarser mesh of k-points may change the gradient by up to a quarter, or by 0.04 × 10²¹ V/m² where it is small.", "The remaining notes are on the crystal's structure and ground state.", "Another structure of this formula, one from Alexandria in space group Fddd, lies 18 meV per atom below the crystal."]}, "run_times": {"this_property": ["Our DFT code, r²SCAN single point with electric field gradients, 2 runs (5 atoms): 13 s (2,025 k-points) and 24 s (4,608 k-points) on 4 vCPUs (Intel Xeon).", "Our DFT code, r²SCAN single point (5 atoms, 972 k-points): 12 s on 4 vCPUs (Intel Xeon).", "Together these used 3.3 vCPU-minutes."]}}